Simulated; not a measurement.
{"formula": "Y2Ir2Sn", "space_group": "C2/c", "property": "relaxed structure and formation energy", "method": {"name": "r²SCAN", "program": "our DFT code", "known_error": "On alloys and other crystals with few anions or none in our tests, it missed measured formation enthalpies by 0.05 eV per atom and volumes by 1.5% on average. Its competing phases and elements may have used any of our builds. Put on one zero, their energies agreed within 0.13 meV per atom in nine of ten, but about one magnetic run in fifty ended in another state."}, "notes": ["A learned potential took the relaxation's first steps, and DFT finished it. No distortion of lower symmetry was looked for, except any that an order of spins or orbitals brings, so the crystal may be unstable against one.", "The values with spin–orbit coupling rest on a further run, with no atom moved. All the others leave it out. In our tests on six compounds, our DFT code and VASP differed by 0.01 eV per atom on average in the coupling's effect on the formation energy.", "The hull is built from a list of measured and predicted phases of these elements, in the same method. Most of those were relaxed by a learned potential and then loosely by DFT, which in a few left the potential's cell as it was.", "In our tests the cohesive energies of 22 transition metals missed by 0.4 eV per atom on average, and a compound carries its elements' errors in proportion.", "The states at the Fermi level are averaged over about 0.1 eV.", "The formation energy is relative to hcp Y (ferromagnetic in r²SCAN, unlike the real metal; the moments lower that metal by about 40 meV per Y atom), fcc Ir and grey Sn.", "Our list of phases has no other structure of this formula, so none was compared.", "r²SCAN puts grey tin, the reference for Sn, about 0.1 eV per atom too far below white tin, the metal (against the real difference in Mehl et al., arXiv:2010.07168). So a metal's formation energy can be about 0.1 eV too high for each Sn atom, as our fit to measured intermetallics also finds, with a wide scatter. That changes its energy above the hull only where elemental Sn is a competing phase."], "values": {"formation_energy_eV_per_atom": -0.911, "energy_above_hull_meV_per_atom": 0, "cohesive_energy_eV_per_atom": 6.06, "band_gap_eV": 0.0, "states_at_fermi_level_per_eV_per_atom": 0.7, "unenhanced_sommerfeld_coefficient_mJ_per_K2_per_mol_of_atoms": 1.64, "density_g_per_cm3": 10.49, "volume_Å3_per_atom": 21.56, "magnetic_order": "none", "formation_energy_with_spin_orbit_eV_per_atom": -0.9, "band_gap_with_spin_orbit_eV": 0.0, "states_at_fermi_level_with_spin_orbit_per_eV_per_atom": 0.67, "dimensions_of_bonding": 3, "is_polar": false, "nearest_neighbours_Å": {"Ir–Ir": 2.52, "Ir–Sn": 2.71, "Y–Ir": 2.92}, "neighbours": {"Y": "6 Ir at 2.92 to 3.16 Å, 4 Sn (1 at 3.32, 2 at 3.33 and 1 at 3.45 Å) and 5 Y at 3.59 to 3.73 Å", "Ir": "1 Ir at 2.52 Å, 2 Sn at 2.71 and 2.73 Å and 6 Y at 2.92 to 3.16 Å", "Sn": "4 Ir (2 at 2.71 and 2 at 2.73 Å) and 8 Y (2 at 3.32, 4 at 3.33 and 2 at 3.45 Å)"}, "lowest_mixture_of_other_formulas": [{"formula": "YIrSn", "space_group": "P-62m", "share_of_atoms": 0.6, "formation_energy_eV_per_atom": -0.91, "structure_is_by_analogy": true}, {"formula": "Y4Ir3", "space_group": "R-3m", "share_of_atoms": 0.28, "formation_energy_eV_per_atom": -0.859, "structure_is_from": "Alexandria"}, {"formula": "YIr2", "space_group": "Fd-3m", "share_of_atoms": 0.12, "formation_energy_eV_per_atom": -0.872, "structure_is_from": "the Materials Project"}], "energy_above_that_mixture_meV_per_atom": -19}, "structure": {"cell": {"a": 10.059, "b": 5.515, "c": 8.021, "beta": 104.32}, "sites": [["Y", "8f", 0.1466, 0.1572, 0.1486], ["Ir", "8f", 0.1401, 0.3592, 0.4996], ["Sn", "4e", 0, 0.6586, 0.25]], "relaxed_in": "r²SCAN", "before_relaxation": {"source": "a calculated one from the Alexandria database", "space_group": "C2/c", "cell": {"a": 10.11, "b": 5.546, "c": 8.055, "beta": 104.6}, "sites": [["Y", "8f", 0.1471, 0.1564, 0.149], ["Ir", "8f", 0.1398, 0.3596, 0.5], ["Sn", "4e", 0, 0.6618, 0.25]]}}, "notes_on_the_results": {"notes": ["The relaxed crystal is itself among the listed phases, one from Alexandria.", "No lower state came from starting with parallel or opposed spins."]}, "run_times": {"relaxation_and_ground_state": ["The learned potential PET-MAD, first guess at the structure, which DFT may not use (10 atoms): 39 s on 4 vCPUs (AMD EPYC).", "Our DFT code, r²SCAN single point, 2 runs (10 atoms): 14 s (48 k-points, spin-polarised) and 14 s (192 k-points, light settings) on 4 vCPUs (AMD EPYC).", "Our DFT code, r²SCAN single point, 9 runs: from 11 s (10 atoms, 192 k-points, spin-polarised, light settings) to 23 s (20 atoms, 96 k-points, spin-polarised, light settings) on 16 vCPUs (AMD EPYC), summing to 2.2 min.", "Our DFT code, r²SCAN relaxation (10 atoms, 192 k-points, 7 steps): 16 s on 16 vCPUs (AMD EPYC).", "Our DFT code, r²SCAN single point with band energies (10 atoms, 200 k-points, bands at 297 k-points): 19 s on 16 vCPUs (AMD EPYC).", "Our DFT code, r²SCAN single point with density of states (10 atoms, 98 k-points, 784-point k-mesh for the density of states): 12 s on 16 vCPUs (AMD EPYC).", "Our DFT code, r²SCAN+SOC single point with density of states (10 atoms, 98 k-points, 784-point k-mesh for the density of states): 40 s on 16 vCPUs (AMD EPYC).", "Together these used 63 vCPU-minutes."]}}